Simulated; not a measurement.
{"formula": "DyPtBi", "space_group": "F-43m", "property": "orbital make-up of the electronic states", "method": {"name": "r²SCAN, with Löwdin's projections of the states", "program": "our DFT code", "known_error": "In our tests on 61 crystals, our DFT code and VASP agreed within 0.05 eV on a centre and 1 point on a share nine times in ten, but another choice of orbitals often changes a share by 10 to 60% of itself, and typically moves a centre by 0.1 eV, or by 0.3 for an early metal's d and 0.7 for a metal's p."}, "notes": ["Our DFT code projects the states on free atoms' orbitals, made orthogonal by Löwdin's method, and our own script averages over energy, so counts and shares are approximate.", "A shell's centre is the mean energy of the middle 80% of its filled states, over all its element's atoms, and its marks are the means around their 10% and 90% points. Its count includes its share of the bonds, so a formally empty shell has one too.", "Energies are from the Fermi level, and states are counted down to −12 eV, or −17 for Dy 5d, Bi 6s and Bi 6p. A shell may have gaps between its marks, so its centre is a mean and needn't be a level. Weight in a distant band can pull a mark far out, and the centre too.", "Densities of states are of both spins, and are converged to about 5%, except beside narrow peaks and in dips. Those at the Fermi level are averaged over about 0.1 eV, so beside a steep edge they take in its tail.", "The rest of the states lies in shells that aren't named, such as most elements' outer s, or in no orbital, as between the atoms. Most metals' empty p shells aren't projected on, so their neighbours' counts and shares take in part of that weight.", "The d shell of Dy is wide enough to take in part of the neighbours' states, so its weight in the filled states and at the Fermi level can be too high.", "These states are calculated without spin–orbit coupling, which would split Bi 6p and Pt 5d.", "The remaining notes are on the crystal's structure and ground state.", "Dy is calculated as trivalent, with its 4f electrons held in the core, so their moment and levels are left out. Its PAW file is pslibrary's, regenerated with an added f projector that was set by agreement with VASP.", "The ground state's values with spin–orbit coupling are our DFT code's without it, plus the changes that VASP finds in r²SCAN, since our DFT code can't add it with our PAW files that hold 4f electrons in the core."], "caution": "The crystal's structure or ground state is in some doubt; see the notes after the results.", "structure": {"cell": {"a": 6.686}, "sites": [["Dy", "4a", 0, 0, 0], ["Pt", "4c", 0.25, 0.25, 0.25], ["Bi", "4b", 0.5, 0.5, 0.5]], "relaxed_in": "r²SCAN", "starting_structure": "a calculated one from the Materials Project"}, "values": {"filled_shells": {"Dy 5d": {"electrons_per_atom": 2.1, "centre_eV": -3.01, "lower_mark_eV": null, "upper_mark_eV": -0.9}, "Pt 5d": {"electrons_per_atom": 9.0, "centre_eV": -3.8, "lower_mark_eV": -4.9, "upper_mark_eV": -2.4}, "Bi 6s": {"electrons_per_atom": 1.7, "centre_eV": -11.79, "lower_mark_eV": -12.1, "upper_mark_eV": -7.7}, "Bi 6p": {"electrons_per_atom": 3.5, "centre_eV": -3.43, "lower_mark_eV": -5.7, "upper_mark_eV": -1.2}}, "states_at_the_fermi_level_per_eV_per_atom": 0.013, "mean_states_per_eV_per_atom_in_ranges_from_the_fermi_level": {"−1.5 to 0 eV": 0.39, "−0.3 to 0 eV": 0.035, "0 to 0.3 eV": 0.016, "0 to 1.5 eV": 0.34}, "shares_at_the_fermi_level_percent": {"Dy 5d": 66, "Bi 6p": 19, "Pt 5d": 3, "Bi 6s": 3, "the rest": 10}, "states_at_the_fermi_level_per_eV_per_atom_of_its_element": {"Dy 5d": 0.026, "Pt 5d": 0.001, "Bi 6s": 0.001, "Bi 6p": 0.007}}, "ground_state": {"method": "r²SCAN", "program": "our DFT code", "energy_above_hull_meV_per_atom": 0, "magnetic_order_without_4f_moments": "none"}, "notes_on_the_results": {"notes": ["Part of Dy 5d lies far down, among the s bands, which pull its lower mark down to −7.6 eV, so that isn't given as a value.", "Within 1.5 eV of the Fermi level the density of states, per eV and atom and averaged over about 0.1 eV, is highest (1.15) at the lower end of that range. Within 1.5 eV of the Fermi level it is lowest (0.008) at +0.05 eV.", "The remaining notes are on the crystal's structure and ground state.", "The ground state's bands, in r²SCAN, touch or overlap only slightly, and that functional can close a real gap."]}, "run_times": {"this_property": ["Our DFT code, r²SCAN single point with density of states (3 atoms, 9×9×9 k-mesh, 17×17×17 k-mesh for the density of states): 20 s on 4 vCPUs (Intel Xeon)."]}}